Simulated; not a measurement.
{"formula": "Rb3PmF6", "space_group": "P2_1/c", "property": "effective masses", "method": {"name": "r²SCAN without spin–orbit coupling or phonons, as the bare bands' conductivity masses, averaged over each edge's carriers at 300 K", "program": "Our DFT code and BoltzTraP2 26.3.1"}, "notes": ["A carrier's mass is the harmonic mean over directions.", "The distance to the next band is the least at one k-point, among the states within 0.1 eV of the edge.", "Real 4f levels, which are left out, can lie within the gap, and then take the place of a band edge.", "The remaining notes are on the crystal's structure and ground state.", "Pm is calculated as trivalent, with its 4f electrons held in the core, so their moment and levels are left out. Its PAW file is pslibrary's, regenerated with an added f projector that was set by agreement with VASP.", "The gap in r²SCAN is usually too narrow, but the 4f levels that are left out, above all Pr's and Tb's, can really lie inside a wide gap, and make the real one narrower still."], "caution": "Some of these results are doubtful; see the notes after them.", "values": {"electron_mass_mₑ": 0.54, "electron_masses_by_direction_mₑ": {"at 5° from the normal to the ab plane": 0.53, "at 5° from a": 0.55, "along b": 0.56}, "electron_density_of_states_mass_mₑ": 0.54, "effective_density_of_conduction_states_at_300_K_per_cm3": 9.9e+18, "conduction_bottom_at": "Γ", "distance_to_the_next_conduction_band_eV": 1.51, "hole_mass_mₑ": 19, "hole_masses_by_direction_mₑ": {"along b": 15, "at 7° from a": 19, "at 7° from the normal to the ab plane": 27}, "hole_density_of_states_mass_mₑ": 37, "effective_density_of_valence_states_at_300_K_per_cm3": 5.6e+21, "valence_top_at": "Γ", "distance_to_the_next_valence_band_eV": 0.0}, "structure": {"cell": {"a": 6.641, "b": 6.922, "c": 11.39, "beta": 124.29}, "sites": [["Rb", "2a", 0, 0, 0], ["Rb", "4e", 0.2238, 0.0536, 0.7438], ["Pm", "2d", 0.5, 0, 0.5], ["F", "4e", 0.1756, 0.178, 0.4501], ["F", "4e", 0.2526, 0.7369, 0.424], ["F", "4e", 0.3967, 0.0627, 0.2774]], "relaxed_in": "r²SCAN", "starting_structure": "a calculated one from the Alexandria database"}, "ground_state": {"method": "r²SCAN", "program": "our DFT code", "energy_above_hull_meV_per_atom": 36, "magnetic_order_without_4f_moments": "none"}, "notes_on_the_results": {"notes": ["The interpolation failed our checks on a uniform k-mesh of 120 points, so these masses are from one of 972, with any finer points near the band edges."], "on_the_method": {"known_error": "We have no test on bands as narrow as its holes', whose masses depend strongly on the functional, and whose real carriers often hop as small polarons."}}, "run_times": {"this_property": ["Our DFT code, r²SCAN single point with band energies, 19 runs (20 atoms, 24 k-points): from 9 s (bands at 42 k-points) to 2.0 min (bands at 240 k-points) on 16 vCPUs, summing to 10 min.", "BoltzTraP2, band interpolation and Boltzmann transport (20 atoms, 25 bands, 505 irreducible k-points): 9 s on 4 vCPUs (Intel Xeon).", "BoltzTraP2, band interpolation and Boltzmann transport, 2 runs (20 atoms, 25 bands): 1.9 min (1,769 irreducible k-points) and 10 min (4,466 irreducible k-points) on 32 vCPUs.", "Together these used 9.2 vCPU-hours."]}}